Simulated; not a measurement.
{"series": "Ions by the loss of H from MH(NCO), in the gas", "what_changes": "the central atom, M", "about": "These values are gathered from the members' own records, and the series may have further members that aren't given here. A pair of members is compared in the methods that have both. The methods disagree on it if two put it in opposite orders, each by more than any stated margin, and it's otherwise too close to tell if one is within that margin. Signs are counted likewise. A percentage is null where the mean size is within the margin. Agreement between methods doesn't show that they're right.", "quantities": [{"quantity": "the threshold at 0 K of dissociative attachment, with the electron on what is lost, in eV", "methods_and_checks": ["A threshold is the least energy that an electron has to bring for the parts at rest, with no barrier or resonance calculated, and a negative one means that the step gives out energy. Single points in PySCF, in a triple-zeta basis with diffuse functions (quadruple zeta for CCSD(T)), on ωB97X-D3(BJ) structures, with a shared spin–orbit shift and, unless the value is vertical, zero-point energy. A member may never have been made. Each ion has the lowest form that any start reached. Other isomers weren't searched for, and may lie lower. Thresholds of attachment aren't checked against measurements."], "members": [{"member": "e⁻ + AlH(NCO) → Al(NCO) + H⁻", "ωB97M-V": 0.65, "PBE0-D3(BJ)": 1.03, "r²SCAN-D4": 1.14, "B2GP-PLYP-D3(BJ)": 1.04, "CCSD(T)": 0.83}, {"member": "e⁻ + SiH(NCO) → Si(NCO) + H⁻", "ωB97M-V": 2.37, "PBE0-D3(BJ)": 2.35, "r²SCAN-D4": 2.27, "B2GP-PLYP-D3(BJ)": 2.51, "CCSD(T)": 2.4}, {"member": "e⁻ + SeH(NCO) → Se(NCO) + H⁻", "ωB97M-V": 2.18, "PBE0-D3(BJ)": 2.32, "r²SCAN-D4": 2.25, "B2GP-PLYP-D3(BJ)": 2.39, "CCSD(T)": 2.29}, {"member": "e⁻ + TeH(NCO) → Te(NCO) + H⁻", "ωB97M-V": 1.77, "PBE0-D3(BJ)": 1.92, "r²SCAN-D4": 1.84, "B2GP-PLYP-D3(BJ)": 1.97, "CCSD(T)": 1.87}], "agreement": {"margin": 0.05, "all methods": {"on_each_member's_sign": {"agree": 4, "disagree": 0}, "on_each_pair's_order": {"agree": 5, "disagree": 0, "too_close_to_tell": 1}}, "PBE0-D3(BJ) against ωB97M-V": {"on_each_member's_sign": {"agree": 4, "disagree": 0}, "on_each_pair's_order": {"agree": 5, "disagree": 0, "too_close_to_tell": 1}, "mean_difference": 0.162, "mean_absolute_difference_as_percent_of_the_mean_size": 9.9, "mean_absolute_difference_in_changes_between_members_as_percent_of_their_mean_size": 21.7}, "r²SCAN-D4 against ωB97M-V": {"on_each_member's_sign": {"agree": 4, "disagree": 0}, "on_each_pair's_order": {"agree": 5, "disagree": 0, "too_close_to_tell": 1}, "mean_difference": 0.132, "mean_absolute_difference_as_percent_of_the_mean_size": 10.5, "mean_absolute_difference_in_changes_between_members_as_percent_of_their_mean_size": 31.8}, "B2GP-PLYP-D3(BJ) against ωB97M-V": {"on_each_member's_sign": {"agree": 4, "disagree": 0}, "on_each_pair's_order": {"agree": 6, "disagree": 0}, "mean_difference": 0.235, "mean_absolute_difference_as_percent_of_the_mean_size": 13.5, "mean_absolute_difference_in_changes_between_members_as_percent_of_their_mean_size": 13.6}, "CCSD(T) against ωB97M-V": {"on_each_member's_sign": {"agree": 4, "disagree": 0}, "on_each_pair's_order": {"agree": 6, "disagree": 0}, "mean_difference": 0.105, "mean_absolute_difference_as_percent_of_the_mean_size": 6.0, "mean_absolute_difference_in_changes_between_members_as_percent_of_their_mean_size": 8.3}}}, {"quantity": "the threshold at 0 K of dissociative ionisation, in eV", "methods_and_checks": ["A threshold is the least energy that an electron has to bring for the parts at rest, with no barrier or resonance calculated, and a negative one means that the step gives out energy. Single points in PySCF, in a triple-zeta basis with diffuse functions (quadruple zeta for CCSD(T)), on ωB97X-D3(BJ) structures, with a shared spin–orbit shift and, unless the value is vertical, zero-point energy. A member may never have been made. Each ion has the lowest form that any start reached. Other isomers weren't searched for, and may lie lower. The check that follows covers only the members that are marked as within it. On 16 measured thresholds of dissociative ionisation (of halomethanes, three hydrides and three carbonyls), ωB97M-V is off by a mean of 0.25 eV (2.1%), which passes the limit of 3% that was set beforehand, as do its trends."], "members": [{"member": "e⁻ + AlH(NCO) → Al(NCO)⁺ + H + 2 e⁻", "ωB97M-V": 10.61, "PBE0-D3(BJ)": 10.63, "r²SCAN-D4": 10.66, "B2GP-PLYP-D3(BJ)": 10.56, "CCSD(T)": 10.69}, {"member": "e⁻ + SiH(NCO) → Si(NCO)⁺ + H + 2 e⁻", "ωB97M-V": 9.86, "PBE0-D3(BJ)": 9.99, "r²SCAN-D4": 10.05, "B2GP-PLYP-D3(BJ)": 9.88, "CCSD(T)": 10.02}, {"member": "e⁻ + SeH(NCO) → Se(NCO)⁺ + H + 2 e⁻", "ωB97M-V": 11.99, "PBE0-D3(BJ)": 11.88, "r²SCAN-D4": 11.87, "B2GP-PLYP-D3(BJ)": 11.9, "CCSD(T)": 12.1}, {"member": "e⁻ + TeH(NCO) → Te(NCO)⁺ + H + 2 e⁻", "ωB97M-V": 11.28, "PBE0-D3(BJ)": 11.17, "r²SCAN-D4": 11.14, "B2GP-PLYP-D3(BJ)": 11.15, "CCSD(T)": 11.32}], "agreement": {"margin": 0.05, "all methods": {"on_each_member's_sign": {"agree": 4, "disagree": 0}, "on_each_pair's_order": {"agree": 6, "disagree": 0}}, "PBE0-D3(BJ) against ωB97M-V": {"on_each_member's_sign": {"agree": 4, "disagree": 0}, "on_each_pair's_order": {"agree": 6, "disagree": 0}, "mean_difference": -0.0175, "mean_absolute_difference_as_percent_of_the_mean_size": 0.8, "mean_absolute_difference_in_changes_between_members_as_percent_of_their_mean_size": 12.0}, "r²SCAN-D4 against ωB97M-V": {"on_each_member's_sign": {"agree": 4, "disagree": 0}, "on_each_pair's_order": {"agree": 6, "disagree": 0}, "mean_difference": -0.005, "mean_absolute_difference_as_percent_of_the_mean_size": 1.1, "mean_absolute_difference_in_changes_between_members_as_percent_of_their_mean_size": 16.4}, "B2GP-PLYP-D3(BJ) against ωB97M-V": {"on_each_member's_sign": {"agree": 4, "disagree": 0}, "on_each_pair's_order": {"agree": 6, "disagree": 0}, "mean_difference": -0.0625, "mean_absolute_difference_as_percent_of_the_mean_size": 0.7, "mean_absolute_difference_in_changes_between_members_as_percent_of_their_mean_size": 6.9}, "CCSD(T) against ωB97M-V": {"on_each_member's_sign": {"agree": 4, "disagree": 0}, "on_each_pair's_order": {"agree": 6, "disagree": 0}, "mean_difference": 0.0975, "mean_absolute_difference_as_percent_of_the_mean_size": 0.9, "mean_absolute_difference_in_changes_between_members_as_percent_of_their_mean_size": 5.5}}}, {"quantity": "the threshold at 0 K of dissociative attachment, with the electron on what remains, in eV", "methods_and_checks": ["A threshold is the least energy that an electron has to bring for the parts at rest, with no barrier or resonance calculated, and a negative one means that the step gives out energy. Single points in PySCF, in a triple-zeta basis with diffuse functions (quadruple zeta for CCSD(T)), on ωB97X-D3(BJ) structures, with a shared spin–orbit shift and, unless the value is vertical, zero-point energy. A member may never have been made. Each ion has the lowest form that any start reached. Other isomers weren't searched for, and may lie lower. Thresholds of attachment aren't checked against measurements."], "members": [{"member": "e⁻ + AlH(NCO) → Al(NCO)⁻ + H", "ωB97M-V": 1.32, "PBE0-D3(BJ)": 1.25, "r²SCAN-D4": 1.41, "B2GP-PLYP-D3(BJ)": 1.35, "CCSD(T)": 1.28}, {"member": "e⁻ + SiH(NCO) → Si(NCO)⁻ + H", "ωB97M-V": 1.98, "PBE0-D3(BJ)": 1.59, "r²SCAN-D4": 1.56, "B2GP-PLYP-D3(BJ)": 1.8, "CCSD(T)": 1.82}, {"member": "e⁻ + SeH(NCO) → Se(NCO)⁻ + H", "ωB97M-V": 0.4, "PBE0-D3(BJ)": 0.39, "r²SCAN-D4": 0.47, "B2GP-PLYP-D3(BJ)": 0.34, "CCSD(T)": 0.38}, {"member": "e⁻ + TeH(NCO) → Te(NCO)⁻ + H", "ωB97M-V": 0.09, "PBE0-D3(BJ)": 0.1, "r²SCAN-D4": 0.19, "B2GP-PLYP-D3(BJ)": 0.05, "CCSD(T)": 0.08}], "agreement": {"margin": 0.05, "all methods": {"on_each_member's_sign": {"agree": 3, "disagree": 0, "too_close_to_tell": 1}, "on_each_pair's_order": {"agree": 6, "disagree": 0}}, "PBE0-D3(BJ) against ωB97M-V": {"on_each_member's_sign": {"agree": 4, "disagree": 0}, "on_each_pair's_order": {"agree": 6, "disagree": 0}, "mean_difference": -0.115, "mean_absolute_difference_as_percent_of_the_mean_size": 12.7, "mean_absolute_difference_in_changes_between_members_as_percent_of_their_mean_size": 19.1}, "r²SCAN-D4 against ωB97M-V": {"on_each_member's_sign": {"agree": 4, "disagree": 0}, "on_each_pair's_order": {"agree": 6, "disagree": 0}, "mean_difference": -0.04, "mean_absolute_difference_as_percent_of_the_mean_size": 17.9, "mean_absolute_difference_in_changes_between_members_as_percent_of_their_mean_size": 24.0}, "B2GP-PLYP-D3(BJ) against ωB97M-V": {"on_each_member's_sign": {"agree": 3, "disagree": 0, "too_close_to_tell": 1}, "on_each_pair's_order": {"agree": 6, "disagree": 0}, "mean_difference": -0.0625, "mean_absolute_difference_as_percent_of_the_mean_size": 8.2, "mean_absolute_difference_in_changes_between_members_as_percent_of_their_mean_size": 9.9}, "CCSD(T) against ωB97M-V": {"on_each_member's_sign": {"agree": 4, "disagree": 0}, "on_each_pair's_order": {"agree": 6, "disagree": 0}, "mean_difference": -0.0575, "mean_absolute_difference_as_percent_of_the_mean_size": 6.1, "mean_absolute_difference_in_changes_between_members_as_percent_of_their_mean_size": 7.1}}}]}